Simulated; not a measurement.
{"formula": "Sr2IrTaO6", "space_group": "C2/m", "property": "Seebeck coefficient against doping and temperature", "of": {"carriers": "electrons"}, "method": {"name": "Boltzmann equation at a constant relaxation time, on HSE06's bands with spin–orbit coupling, as our own script fitted them to its levels and r²SCAN's", "program": "The DFT code and BoltzTraP2 26.3.1", "known_error": "In our only tests with gaps over 1 eV in r²SCAN, on three oxides and TiCoSb, whose gaps reach 2.2 eV, it fell short of all 14 measured coefficients, typically by a third."}, "notes": ["BoltzTraP2 interpolated the bands from 615 k-points that symmetry leaves distinct, and misses further points near the edges by about 1 meV.", "Each mass is that of one parabolic band with as many electrons and the same conductivity or Seebeck coefficient.", "The values without an axis are for grains of all orientations side by side. In so low a symmetry the axes are the conductivity's principal ones, which are found anew at each doping and temperature.", "While one sign of carrier conducts, the coefficient depends on how the relaxation time changes with energy, and not on its length. The second set of values has scattering in proportion to the density of states, which in doped crystals missed measurements by more, nearly always falling short, and sometimes had the wrong sign.", "The highest power factor is sought among the dopings of 10¹⁷ to 10²¹ per cm³ that give the coefficient the carriers' own sign, and leave the Fermi level within 0.5 eV of the gap.", "Doping only moves the Fermi level in the static crystal's bands, which is crude at 10²¹ per cm³. Phonon drag and polarons are left out, and whether the crystal can be so doped or so heated isn't calculated.", "The remaining notes are on the crystal's structure and ground state.", "In our tests on compounds of Rh, Ir, Pd, Pt or Au with oxygen or a halogen, the gap in r²SCAN was typically 30 to 50% narrower than HSE06's, which may itself be too wide.", "With spin–orbit coupling a gap in r²SCAN is usually too narrow, so it needn't be nearer the real one than the gap without."], "structure": {"cell": {"a": 9.76, "b": 5.602, "c": 5.682, "beta": 125.62}, "sites": [["Sr", "4i", 0.2514, 0, 0.7546], ["Ir", "2a", 0, 0, 0], ["Ta", "2d", 0, 0.5, 0.5], ["O", "4i", 0.2545, 0, 0.3111], ["O", "8j", 0.0298, 0.2529, 0.7742]], "relaxed_in": "r²SCAN", "starting_structure": "a calculated one, made by putting other elements into a structure from the Materials Project or the Crystallography Open Database and relaxing it with the learned potential PET-OMat"}, "values": {"net_doping_per_cm3": [1e+18, 1e+19, 1e+20, 1e+21], "seebeck_coefficient_microvolt_per_K": {"300 K": [-574, -380, -203, -51], "600 K": [-670, -472, -276, -100], "900 K": [-716, -518, -320, -135]}, "seebeck_coefficient_with_scattering_by_density_of_states_microvolt_per_K": {"300 K": [-442, -254, -123, -28], "600 K": [-592, -396, -214, -63], "900 K": [-656, -458, -266, -91]}, "seebeck_coefficient_by_axis_microvolt_per_K": {"best conducting": {"300 K": [-566, -371, -196, -45], "600 K": [-660, -462, -267, -87], "900 K": [-702, -504, -307, -118]}, "second": {"300 K": [-592, -397, -215, -59], "600 K": [-684, -486, -290, -115], "900 K": [-733, -535, -338, -153]}, "third": {"300 K": [-589, -395, -214, -59], "600 K": [-683, -485, -290, -115], "900 K": [-734, -535, -338, -154]}}, "conductivity_over_relaxation_time_1e18_per_ohm_m_s": {"300 K": [0.048, 0.48, 4.7, 41], "600 K": [0.044, 0.44, 4.4, 39], "900 K": [0.04, 0.4, 4.0, 36]}, "conductivity_over_relaxation_time_by_axis_1e18_per_ohm_m_s": {"best conducting": {"300 K": [0.092, 0.92, 8.8, 71], "600 K": [0.08, 0.8, 7.8, 64], "900 K": [0.069, 0.69, 6.8, 57]}, "second": {"300 K": [0.025, 0.26, 2.7, 26], "600 K": [0.027, 0.27, 2.7, 26], "900 K": [0.026, 0.26, 2.6, 25]}, "third": {"300 K": [0.025, 0.25, 2.6, 25], "600 K": [0.026, 0.26, 2.6, 25], "900 K": [0.025, 0.25, 2.5, 25]}}, "fermi_level_above_the_conduction_band_bottom_eV": {"300 K": [-0.09, -0.03, 0.04, 0.19], "600 K": [-0.25, -0.14, -0.01, 0.18], "900 K": [-0.44, -0.26, -0.08, 0.15]}, "conductivity_mass_in_electron_masses": {"300 K": [0.59, 0.59, 0.6, 0.69], "600 K": [0.64, 0.64, 0.65, 0.73], "900 K": [0.7, 0.7, 0.71, 0.79]}, "seebeck_mass_in_electron_masses": {"300 K": [1.9, 1.9, 2.1, 1.7], "600 K": [2.0, 2.0, 2.0, 1.8], "900 K": [1.9, 1.9, 1.9, 1.8]}, "highest_power_factor_over_relaxation_time_1e10_W_per_m_K2_s": {"300 K": 22, "600 K": 45, "900 K": 67}, "doping_at_that_power_factor_per_cm3": {"300 K": 2e+20, "600 K": 4e+20, "900 K": 6e+20}, "seebeck_coefficient_at_that_power_factor_microvolt_per_K": {"300 K": -145, "600 K": -162, "900 K": -169}, "gap_of_these_bands_eV": 2.98}, "ground_state": {"method": "r²SCAN", "program": "dft", "energy_above_hull_meV_per_atom": 11, "magnetic_order": "none"}, "notes_on_the_results": {"notes": ["The bands are r²SCAN's, corrected by a fit to HSE06's own levels at 58 k-points. Near the edges the fit misses a point that is left out of it by about 2 meV, on average.", "The bands have a gap of 2.98 eV, against a gap of 1.75 eV in r²SCAN with spin–orbit coupling.", "Within 0.3 eV of their bottom, the conduction bands have minima at Γ (one valley), at a point near k = (0.38, 0, 0.01) (2 valleys, 0.21 eV higher) and at Γ (one valley, 0.26 eV higher). Here k is in the reciprocal axes of the conventional cell. Valleys with a barrier of under 15 meV between them count as one."]}, "run_times": {"this_property": ["r²SCAN+SOC single point with band energies, 7 runs (10 atoms, 4×4×4 k-mesh): from 3 s (bands at 10 k-points) to 43 s (bands at 132 k-points) on 16 vCPUs, summing to 2.2 min.", "Gaussian-process model of a hybrid's correction to the bands, 3 runs: 1 to 2 s each on 4 vCPUs (AMD EPYC), summing to 5 s.", "HSE06+SOC single point with band energies, 2 runs (10 atoms, 3×3×3 k-mesh, light settings): 70 s (bands at 20 k-points) and 72 s (bands at 28 k-points) on 16 vCPUs (Intel Xeon).", "BoltzTraP2, band interpolation and Boltzmann transport (10 atoms, 6 bands, 615 irreducible k-points): 6 s on 4 vCPUs (AMD EPYC).", "BoltzTraP2, band interpolation and search for valleys (10 atoms, 6 bands, 615 irreducible k-points): 4 s on 4 vCPUs (AMD EPYC).", "Together these used 75 vCPU-minutes."]}}